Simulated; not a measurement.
{"formula": "Ta2FeNi9", "space_group": "P4/mmm", "property": "optical response and colour of a metal", "method": {"name": "r²SCAN", "program": "dft", "known_error": "In our tests on 21 metals, its reflectance near 633 nm missed the measured one by 4 percentage points in the median, but by 19 to 28 in copper, TiN and AuAl₂, and in an earlier test by 38 in VN."}, "notes": ["The spectrum is that of independent particles, without local fields or spin–orbit coupling. The free electrons' damping isn't calculated, but taken as 0.1 eV. The transitions between bands are smeared by 0.1 eV, and their lifetimes, which would smooth peaks and dips, are left out.", "A reflectance is a flat surface's at normal incidence, and the colour is that of its mirror reflection in daylight. They and ε are means over polarisations. The film is free-standing and has that mean ε, and the sunlight is AM1.5G. The sphere is far smaller than the wavelength, and a value for a range is a mean over photon energy.", "These are the figures of the magnetic order that is given, and can change much with that order. The plasma energy and colour can be far off if the moments are false.", "The lowest plasmon is taken as the first energy at which ε₁ rises through zero with an ε₂ under 2, or under 5 if that zero is sharp. The strongest peak of energy loss can lie far higher. Over 8 eV ε₁ often grazes zero, so the plasmon can be many eV wide, and another zero could have counted. Its energy hasn't been tested against measurement.", "The remaining notes are on the crystal's structure and ground state.", "r²SCAN puts the magnetic metals Cr, Fe and Co too low in energy beside many of their compounds, so one that has been made can seem unstable, most of all where that element is among its competing phases.", "r²SCAN can give a metal moments that are too large, or that the real one lacks, and can choose the wrong order."], "values": {"unscreened_plasma_energy_of_free_electrons_eV": 2.51, "least_unscreened_plasma_energy_over_polarisations_eV": 2.01, "polarisation_of_plasmon_and_onset": "across c", "lowest_plasmon_eV": 16.38, "interband_onset_eV": null, "reflectance_percent": {"450 nm": 62, "550 nm": 63, "633 nm": 62, "650 nm": 63}, "permittivity_at_633_nm": {"ε1": 3.0, "ε2": 36}, "interband_ε2": {"0.5 eV": 19, "0.75 eV": 25, "1 eV": 34, "1.25 eV": 51, "1.5 eV": 50, "2 eV": 36, "3 eV": 24, "5 eV": 7.7}, "colour_CIELAB": {"L*": 83, "a*": 0, "b*": 0, "C*": 0}, "sunlight_absorbed_by_an_opaque_piece_percent": 38, "daylight_through_a_10_nm_film_percent": 11, "width_of_hyperbolic_range_eV": 0.0, "absorption_of_a_small_sphere_in_water_um2_per_um3": {"400 to 700 nm": 8.7, "700 to 1350 nm": 2.2}, "mean_interband_ε2_from_800_to_2500_nm": 37}, "structure": {"cell": {"a": 3.607, "c": 10.757}, "sites": [["Ta", "2g", 0, 0, 0.3256], ["Fe", "1a", 0, 0, 0], ["Ni", "1c", 0.5, 0.5, 0], ["Ni", "2e", 0, 0.5, 0.5], ["Ni", "2h", 0.5, 0.5, 0.3328], ["Ni", "4i", 0, 0.5, 0.1617]], "relaxed_in": "r²SCAN", "starting_structure": "a calculated one from the Alexandria database"}, "ground_state": {"method": "r²SCAN", "program": "dft", "energy_above_hull_meV_per_atom": 70, "magnetic_order": "ferromagnetic"}, "notes_on_the_results": {"notes": ["The free electrons' plasma energy is 2.51 eV (2.7 across c and 2.0 along c). The plasmon is given for light polarised across c, where the crystal conducts best. That polarisation's ε₁ first rises through zero at 0.41 eV, but with an ε₂ of 29 that is too damped to count as a plasmon. The lowest zero that is sharp, or has little loss, is the plasmon at 16.38 eV.", "Up to 8 eV, the mean ε₂ of the transitions between bands has a local peak of 53 at 1.4 eV. For light polarised across c, the ε₂ of the transitions between bands is already over 1 at 0.3 eV, the lowest energy that is looked at, so no onset is given. A clear window, in which it stays under 1 just above the plasmon, is looked for only where the plasmon lies under 5 eV.", "The absorption of a small sphere of it in water has no strong, clear peak between 0.5 and 5 eV, but rises to 68 μm² per μm³ by 5 eV. The sphere's plasmon needs ε₁ near −3.5 and a small ε₂.", "From 1.77 eV to 1.87 eV, ε₁ is negative for one polarisation and positive for another, and that is the widest of several such stretches. But to count as hyperbolic it has to be larger in size than ε₂ in both, and no such range is 0.05 eV wide. Within that stretch it comes nearest at 1.84 eV, where ε is 3.6 + 41i across c and −1.2 + 42i along c."]}, "run_times": {"this_property": ["r²SCAN single point with independent-particle optics (12 atoms, 784 k-points, 196-point k-mesh for the optics, 214 bands, k·p interpolation between the k-points, spin-polarised): 65 s on 16 vCPUs (AMD EPYC)."]}}